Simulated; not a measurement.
{"formula": "Ba2Zn2Sb3", "space_group": "C2/m", "property": "relaxed structure and formation energy", "method": {"name": "r²SCAN+rVV10", "program": "dft"}, "notes": ["A learned potential took the relaxation's first steps, and DFT finished it. No distortion of lower symmetry was looked for, except any that an order of spins or orbitals brings, so the crystal may be unstable against one.", "The values with spin–orbit coupling rest on a further run, with no atom moved. All the others leave it out.", "The hull is built from a list of measured and predicted phases of these elements, in the same method. Most of those were relaxed by a learned potential and then loosely by DFT, which in a few left the potential's cell as it was.", "A label such as Ba1 counts that element's sites, in the structure's order.", "The formation energy is relative to bcc Ba, hcp Zn and rhombohedral Sb.", "Our list of phases has no other structure of this formula, so none was compared."], "caution": "Some of these results are doubtful; see the notes after them.", "structure": {"cell": {"a": 17.961, "b": 4.674, "c": 13.042, "beta": 126.85}, "sites": [["Ba", "4i", 0.103, 0, 0.4417], ["Ba", "4i", 0.2388, 0, 0.8443], ["Zn", "4i", 0.0872, 0, 0.1427], ["Zn", "4i", 0.4621, 0, 0.193], ["Sb", "4i", 0.0996, 0, 0.9449], ["Sb", "4i", 0.3552, 0, 0.7163], ["Sb", "4i", 0.4219, 0, 0.3692]], "relaxed_in": "r²SCAN+rVV10", "before_relaxation": {"source": "a calculated one, made by putting other elements into a structure from the Materials Project or the Crystallography Open Database and relaxing it with the learned potential PET-OMat", "space_group": "C2/m", "cell": {"a": 18.083, "b": 4.761, "c": 13.279, "beta": 126.86}, "sites": [["Ba", "4i", 0.1005, 0, 0.4381], ["Ba", "4i", 0.239, 0, 0.8443], ["Zn", "4i", 0.0885, 0, 0.1445], ["Zn", "4i", 0.4609, 0, 0.1934], ["Sb", "4i", 0.0992, 0, 0.944], ["Sb", "4i", 0.3544, 0, 0.7154], ["Sb", "4i", 0.4206, 0, 0.3701]]}}, "values": {"formation_energy_eV_per_atom": -0.819, "energy_above_hull_meV_per_atom": 20, "cohesive_energy_eV_per_atom": 3.13, "band_gap_eV": 0.0, "states_at_fermi_level_per_eV_per_atom": 0.02, "unenhanced_sommerfeld_coefficient_mJ_per_K2_per_mol_of_atoms": 0.05, "density_g_per_cm3": 5.84, "volume_Å3_per_atom": 31.28, "magnetic_order": "none", "formation_energy_with_spin_orbit_eV_per_atom": -0.82, "band_gap_with_spin_orbit_eV": 0.0, "states_at_fermi_level_with_spin_orbit_per_eV_per_atom": 0.03, "dimensions_of_bonding": 3, "is_polar": false, "nearest_neighbours_Å": {"Zn–Sb": 2.72, "Ba–Sb": 3.37}, "neighbours": {"Ba1": "7 Sb at 3.48 to 3.73 Å and 3 Zn (2 at 3.54 and 1 at 3.74 Å) [1 more Sb at 4.08 Å]", "Ba2": "6 Sb (1 at 3.37 and 5 at 3.45 Å) and 3 Zn (2 at 3.82 and 1 at 3.86 Å)", "Zn1": "4 Sb (1 at 2.72, 2 at 2.76 and 1 at 2.82 Å), 1 Zn at 3.11 Å and 3 Ba (1 at 3.74 and 2 at 3.82 Å) [2 more Zn at 3.57 Å]", "Zn2": "4 Sb (3 at 2.74 and 1 at 2.79 Å), 3 Ba (2 at 3.54 and 1 at 3.86 Å) and 2 Zn at 3.57 Å", "Sb1": "4 Zn (1 at 2.72, 2 at 2.74 and 1 at 2.82 Å) and 3 Ba at 3.45 Å [1 more Ba at 4.08 Å]", "Sb2": "3 Zn (1 at 2.74 and 2 at 2.76 Å) and 4 Ba (1 at 3.37, 2 at 3.48 and 1 at 3.73 Å)", "Sb3": "1 Zn at 2.79 Å, 1 Sb at 2.83 Å (Zn–Sb–Sb 116°) and 6 Ba (2 at 3.45, 2 at 3.62 and 2 at 3.64 Å)"}, "lowest_mixture_of_other_formulas": [{"formula": "BaZn2Sb2", "space_group": "Pnma", "share_of_atoms": 0.571, "formation_energy_eV_per_atom": -0.667, "structure_is_from": "the Materials Project"}, {"formula": "Ba2ZnSb2", "space_group": "Ibam", "share_of_atoms": 0.286, "formation_energy_eV_per_atom": -1.075, "structure_is_from": "the Materials Project"}, {"formula": "Ba2Sb3", "space_group": "P2_1/c", "share_of_atoms": 0.143, "formation_energy_eV_per_atom": -1.057, "structure_is_from": "the Materials Project"}], "energy_above_that_mixture_meV_per_atom": 20}, "notes_on_the_results": {"notes": ["The states at the Fermi level are averaged over about 0.1 eV. Its bands overlap so little that this average may be what gives it most of them, so they and the Sommerfeld coefficient are only rough.", "The relaxed crystal is itself among the listed phases, one built by analogy with a form of Ba₂Cd₂Sb₃.", "No moments survive from a start with parallel spins.", "Any gap is under 0.05 eV, as the valence and conduction bands touch or nearly do. They are at most 0.02 eV apart.", "With spin–orbit coupling it has no gap, as the valence and conduction bands touch.", "Its bands, in r²SCAN+rVV10, touch or overlap only slightly, and that functional can close a real gap."], "on_the_method": {"known_error": "On compounds with a large volume per atom in our tests, it missed measured formation enthalpies by 0.06 eV per atom and volumes by 1.7% on average. Its competing phases and elements may have used any of our builds. Put on one zero, their energies agreed within 0.13 meV per atom in nine of ten, but about one magnetic run in fifty ended in another state."}}, "run_times": {"relaxation_and_ground_state": ["The learned potential PET-MAD, first guess at the structure, which DFT may not use (14 atoms): 14 s on 4 vCPUs (AMD EPYC).", "r²SCAN+rVV10 single point (14 atoms, 24 k-points, spin-polarised): 20 s on 4 vCPUs (AMD EPYC).", "r²SCAN+rVV10 single point, 3 runs (14 atoms): from 7 s (81 k-points, light settings) to 19 s (240 k-points) on 16 vCPUs (AMD EPYC), summing to 37 s.", "r²SCAN+rVV10 relaxation (14 atoms, 96 k-points, 6 steps): 21 s on 16 vCPUs (AMD EPYC).", "r²SCAN+rVV10 single point with band energies, 2 runs (14 atoms, 120 k-points): 17 s (bands at 31 k-points) and 36 s (bands at 170 k-points) on 16 vCPUs (AMD EPYC).", "r²SCAN+rVV10 single point with density of states (14 atoms, 54 k-points, 432-point k-mesh for the density of states): 26 s on 16 vCPUs (AMD EPYC).", "r²SCAN+rVV10+SOC single point with density of states (14 atoms, 54 k-points, 432-point k-mesh for the density of states): 7.7 min on 16 vCPUs (AMD EPYC).", "r²SCAN+rVV10+SOC single point with band energies (14 atoms, 54 k-points, bands at 13 k-points): 23 s on 16 vCPUs (AMD EPYC).", "Together these used 2.8 vCPU-hours."]}}